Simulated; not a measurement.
{"formula": "ZrMo2O8", "space_group": "C2/m", "property": "point defect", "of": {"defect": "Al on Zr's site"}, "method": {"name": "r²SCAN+rVV10 supercell at one k-point, searched from several starting structures in PBEsol, relaxed in VASP, given its energies by single points in our DFT code, corrected for its size, and set against HSE06's band edges, with VASP's changes of energy in a larger supercell of 132 atoms", "program": "VASP 6.6.1 for the supercells' structures, with our DFT code for their energies, our DFT code for the band edges and the permittivity, and pydefect 0.10.1 for the correction", "known_error": "Twenty-four acceptors' levels were 0.26 eV from measured ones on average, and mostly too deep; formation energies were 0.5 eV off for Schottky and Frenkel pairs, nearly all in halides, and a like calculation of neutral oxygen vacancies was 0.8 eV off; those tests had no larger supercell, with which 21 acceptors' error fell from 0.22 to 0.16 eV. All those tests but the oxygen vacancies' had VASP's energies for the supercells, and not our DFT code's. The cells weren't relaxed again in our DFT code, which would usually change the energies only slightly."}, "notes": ["Charges from +3 to −1 were calculated, in a supercell of 66 atoms whose images lie 9.7 Å apart. There, at one mean-value k-point, away from Γ, VASP relaxed 33 defect structures with PBEsol, and then, with r²SCAN+rVV10, the best at each charge that the defect held. A relaxation stops, often at its first step in the second functional, once it is predicted to gain under 4 meV more in the first or 8 meV in the second, and that gain is counted. One that runs out of steps may have up to 50 meV left. The size correction (after Kumagai and Oba) uses a static permittivity of 10 to 24 by axis.", "This Al has no valence electron left to give once the defect's charge is −1, so at +3 the further holes are on the host's atoms, some of which may have formed a new bond. Only the nearest neighbours are listed, so longer bonds may be left out. In such a compound of Mo, HSE06's gap may be too wide as well as too narrow, and the levels' depths err with it. The edges' error also passes into the formation energies of charged states, and of those with a shallow or localised carrier.", "The remaining notes are on the crystal's structure and ground state.", "In a wide-gap oxide of Ti, V, Nb, Ta, Mo or W, the gap in r²SCAN+rVV10 is typically 0 to 15% below the measured edge of absorption, by our tests."], "caution": "Some of these results are doubtful; see the notes after them.", "structure": {"cell": {"a": 9.713, "b": 6.024, "c": 5.383, "beta": 94.35}, "sites": [["Zr", "2a", 0, 0, 0], ["Mo", "4i", 0.3452, 0, 0.3172], ["O", "4i", 0.1612, 0, 0.284], ["O", "4i", 0.3882, 0, 0.6325], ["O", "8j", 0.107, 0.2446, 0.8243]], "relaxed_in": "r²SCAN+rVV10", "starting_structure": "a calculated one from the Materials Project"}, "values": {"host_band_gap_eV": 4.29, "stable_charges": [3, -1], "further_charges_may_be_stable": true, "transition_levels": [{"charges": "+3/-1", "above_valence_band_eV": 1.04, "below_conduction_band_eV": 3.25}], "formation_energy_with_fermi_level_at_valence_band_top_eV": {"+3": -1.0, "+2": 0.07, "+1": 1.32, "-1": 3.17}, "formation_energy_with_fermi_level_in_mid_gap_eV": 1.02, "growth_for_these_energies": {"favours_the_defect": "most", "chemical_potentials_from_elements_at_0_K_eV": {"Al": -6.77, "Zr": -9.21}, "in_equilibrium_with": ["the phases into which the crystal would decompose, in its place", "O₂ gas at 1000 K and 1 bar", "solid MoO₃", "solid Al₂O₃ from the Materials Project"]}}, "ground_state": {"method": "r²SCAN+rVV10", "program": "our DFT code", "energy_above_hull_meV_per_atom": 26, "magnetic_order": "none"}, "notes_on_the_results": {"notes": ["Aligned by the mean electrostatic potential, HSE06's valence-band top lies 0.64 eV below r²SCAN+rVV10's, and its conduction-band bottom 0.34 eV above r²SCAN+rVV10's, whose gap is 3.30 eV with the supercell's settings. Unless it is said below, a deep level stays put while those edges move, so its depth changes by that edge's shift.", "The formation energies and levels are from single points in our DFT code with r²SCAN+rVV10, at the same k-point, on the structures that VASP relaxed: the perfect cell's and the defect's at charges of +3, +2, +1, 0 and −1, and also as the trapped hole distorts it. The elements' energies are our DFT code's too, as the chemical potentials are. The structures, the spins, the orbitals that decide which states count, the changes in the larger supercell and the relaxation that follows a capture are VASP's. So are r²SCAN's own gap and band edges above.", "With r²SCAN+rVV10, VASP also relaxed the states that are stable or nearly so in a larger supercell, of 132 atoms whose images lie 12.3 Å apart, and corrected them likewise. That changed their energies by +0.23 eV at +3, +0.15 eV at +2, +0.01 eV at +1, −0.07 eV at 0, −0.07 eV at 0 with the hole trapped and −0.09 eV at −1. The results include those changes, while the structures, the relaxation that follows a capture and any other state's energy are the first cell's. Counting from the valence-band top, the first cell alone gave (+3/−1) at 1.12 eV.", "The level (+3/−1) takes more than one electron at once (negative U), and there the charge +2 lies 0.03 eV higher, +1 lies 0.23 eV higher and 0 lies 0.04 eV higher with its hole self-trapped (and its self-interaction taken out).", "At a charge of −1, it has 6 O at 1.92 Å, where Zr had 6 O at 2.07 to 2.10 Å. At a charge of +3, it has 5 O at 1.77 to 1.97 Å, where Zr had 6 O at 2.07 to 2.10 Å (of which 1 O is now 2.53 Å away), and lies 0.6 Å off the site, and one O atom has moved 2.3 Å off its site.", "At a charge of +1 it or the atoms near it can rearrange, but the best such structure that was found misses being stable by 0.23 eV where it comes nearest: it has 6 O at 1.82 to 1.98 Å, where Zr had 6 O at 2.07 to 2.10 Å, and lies 0.3 Å off the site, and 2 O atoms have moved 0.9 to 1.0 Å off their sites.", "These energies put the crystal 20 meV per atom above its competing phases of other formulas, which is within the functional's error, so it is taken as level with them, which narrows the chemical potentials' range or fixes them.", "The following capture's numbers are only for information, and aren't settled, since one of its two states is never stable. At a charge of 0 the defect can capture an electron from the conduction-band bottom, which frees 3.29 eV. The atoms then move, by 3.6 amu^½ Å in mass-weighted distance, and give 1.24 eV to phonons, so the emission peaks at 2.05 eV. Of that relaxation, 0.32 eV is the correction for the cell's size, mostly for the ions' polarisation beyond it. The motion and its forces are only those within the cell. By the forces that set off that motion, the phonons' mean energy is 65 meV, and so the Huang–Rhys factor is 19. That makes the band 0.67 eV wide at half its height in the cold, and 0.72 eV at 300 K. The two states' parabolas cross 0.84 eV up, which is the classical barrier to capture without light. Any error in HSE06's gap passes into these energies. This capture is at the level (0/−1), 1.00 eV above the valence-band top and 3.29 eV below the conduction-band bottom. That isn't among the levels above, since the state at a charge of 0 misses being stable by 0.04 eV where it comes nearest. In that state the hole traps itself. 67% of its orbital is on one O, with 10% on another O nearby. The first O's bond to Mo, of 1.77 Å, lengthens by 0.16 Å, and its bond to Al, of 1.92 Å, lengthens by 0.05 Å. Farther out, four O at 2.79 to 3.10 Å move most, by 0.23 to 0.27 Å. Stiff modes rule the phonons' mean energy, so the Huang–Rhys factor is a lower bound. The electron is taken from its band's edge, though by this method it first traps itself in this crystal, by 0.34 eV, which would lower the zero-phonon line by as much. In our tests in GaN, this method's emission peaks were 0.15 to 0.9 eV too low.", "At a charge of +3 at least one starting structure didn't settle, or rearranged the whole cell, and is left out.", "With the Fermi level at the valence-band top, the formation energy is 2.17 eV at a charge of 0. By these runs that charge is never stable.", "O₂ is taken as no richer than at 1000 K and 1 bar, and all else is at 0 K. With the Fermi level less than 0.33 eV above the valence-band top, or less than 1.12 eV below the conduction-band bottom, its energy is below zero, so it would form until it had pushed the Fermi level back.", "The remaining notes are on the crystal's structure and ground state.", "The crystal's relaxation moved far from the starting structure.", "The crystal lies 26 meV per atom above another structure of this formula, a measured one (COD 1540280) in space group C2/c."]}, "run_times": {"this_property": ["Our DFT code, r²SCAN single point, 2 runs (11 atoms): 8 s (72 k-points) and 14 s (240 k-points) on 4 vCPUs (AMD EPYC).", "Our DFT code, r²SCAN single point with band energies (11 atoms, 72 k-points, bands at 123 k-points): 7 s on 16 vCPUs (AMD EPYC).", "Our DFT code, r²SCAN single point with band energies, 2 runs (11 atoms): 8 s (135 k-points, bands at 4 k-points) and 9 s (72 k-points, bands at 19 k-points) on 4 vCPUs (AMD EPYC).", "Our DFT code, HSE06 single point with band energies (11 atoms, 36 k-points, bands at 5 k-points): 49 s on 16 vCPUs (AMD EPYC).", "Our DFT code, r²SCAN DFPT Γ-point phonons, permittivity and Born charges with their ground state (11 atoms, 72 k-points, further k-points of its own for the field's response): 19 s on 16 vCPUs (AMD EPYC).", "pydefect, finite-size charge corrections, 45 runs: 2 to 4 s each on 4 vCPUs, summing to 1.8 min.", "Our DFT code, r²SCAN+rVV10 single point, 7 runs (66 atoms, 1 k-point): from 57 s (charged cell) to 4.7 min (spin-polarised) on 4 vCPUs (Intel Xeon), summing to 16 min.", "Our DFT code, r²SCAN+rVV10 single point with band energies, 2 runs (11 atoms, 135 k-points): 9 s (bands at 4 k-points) and 9 s (bands at 16 k-points) on 4 vCPUs (Intel Xeon).", "Its runs, timed or not, include those on the perfect crystal, and any on an element, but not those behind its hull of competing phases."]}}